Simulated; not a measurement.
{"formula": "Ca3OsO6", "space_group": "P2_1/c", "property": "electric field gradients and quadrupole couplings", "method": {"name": "r²SCAN", "program": "dft", "known_error": "These runs use the DFT code's usual PAW data, as the ground state did."}, "notes": ["The gradients are for atoms at rest. Vzz is the tensor's principal value of largest size. A coupling is the size of eQVzz/h, for the isotope's tabulated quadrupole moment Q (Stone, IAEA, INDC(NDS)-0833, 2021). A site's number counts its element's sites in the structure's order.", "Spin–orbit coupling is left out, which can move the gradients at and beside Os. In our tests it moved some heavy elements' by next to nothing, and Bi's in Bi₂Se₃ by over half.", "We haven't compared a gradient at Os with measurement, so the known error doesn't cover it.", "The gradients are those of the magnetic state, whose order, uneven filling of the orbitals or slight distortion can give a site a gradient or an asymmetry that the structure's symmetry forbids. Where it makes a site's atoms differ, the largest is given. An NQR line leaves out the hyperfine field of that order, which would split it.", "The gradient at Os depends on how its open d shell is filled, which spin–orbit coupling, left out here, can change. In our tests on four salts of Fe with nearly degenerate d orbitals, the splittings were mostly 1.6 to 3 times too large.", "The remaining notes are on the crystal's structure and ground state.", "The measured crystal that matches it was made under high pressure, and may be only metastable at normal pressure.", "The magnetic orders were compared without spin–orbit coupling, which is strong on Os, and can change which is lowest.", "r²SCAN can choose the wrong magnetic order, or give one to a crystal that really has none."], "caution": "The crystal's structure or ground state is in some doubt; see the notes after the results.", "structure": {"cell": {"a": 5.531, "b": 5.797, "c": 9.658, "beta": 124.6}, "sites": [["Ca", "2a", 0, 0, 0], ["Ca", "4e", 0.2249, 0.0614, 0.7447], ["Os", "2d", 0.5, 0, 0.5], ["O", "4e", 0.1603, 0.1811, 0.4434], ["O", "4e", 0.2654, 0.7261, 0.4321], ["O", "4e", 0.3889, 0.0478, 0.2745]], "relaxed_in": "r²SCAN", "starting_structure": "a measured one from the Crystallography Open Database"}, "values": {"sites": {"Ca1": {"Vzz_1e21_V_per_m2": -1.91, "asymmetry": 0.65, "isotope": "43Ca", "quadrupole_coupling_size_MHz": 1.88, "highest_NQR_line_MHz": 0.386}, "Ca2": {"Vzz_1e21_V_per_m2": -2.53, "asymmetry": 0.75, "isotope": "43Ca", "quadrupole_coupling_size_MHz": 2.5, "highest_NQR_line_MHz": 0.503}, "Os": {"Vzz_1e21_V_per_m2": -23.0, "asymmetry": 0.17, "Vzz_axis": "at 65° to its shortest bond (to O)", "isotope": "189Os", "quadrupole_coupling_size_MHz": 479, "highest_NQR_line_MHz": 241}, "O1": {"Vzz_1e21_V_per_m2": 4.91, "asymmetry": 0.45, "isotope": "17O", "quadrupole_coupling_size_MHz": 3.04, "highest_NQR_line_MHz": 0.88}, "O2": {"Vzz_1e21_V_per_m2": -4.93, "asymmetry": 0.65, "isotope": "17O", "quadrupole_coupling_size_MHz": 3.05, "highest_NQR_line_MHz": 0.855}, "O3": {"Vzz_1e21_V_per_m2": 4.46, "asymmetry": 0.66, "isotope": "17O", "quadrupole_coupling_size_MHz": 2.76, "highest_NQR_line_MHz": 0.774}}}, "ground_state": {"method": "r²SCAN", "program": "dft", "energy_above_hull_meV_per_atom": 0, "magnetic_order": "antiferromagnetic"}, "notes_on_the_results": {"notes": ["By Löwdin's projections in the DFT code, Os's d orbitals hold 5.57 electrons, and dxy + dx²−y² − (dxz + dyz)/2 − dz² is −0.31, with z along the axis of Vzz. These counts move charge from anions to cations, so they compare only between sites with like neighbours, and to about 0.03 electron. A positive imbalance makes Vzz more positive, but uneven p orbitals, which aren't counted, often outweigh it.", "The remaining notes are on the crystal's structure and ground state.", "The ground state's band edges weren't searched for again with spin–orbit coupling, so its gap with that may be too wide.", "Without a U, the gap in r²SCAN of a compound with moments on an open d shell can be several times too narrow."]}, "run_times": {"this_property": ["r²SCAN single point with electric field gradients (40 atoms, 216 k-points, spin-polarised): 61 s on 16 vCPUs (Intel Xeon).", "r²SCAN single point (40 atoms, 216 k-points, spin-polarised): 2.4 min on 16 vCPUs (AMD EPYC).", "Together these used 55 vCPU-minutes."]}}